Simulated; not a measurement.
{"formula": "C7H4BClF3KO", "space_group": "P2_1/c", "property": "refractive index and optical absorption", "method": {"name": "r²SCAN+rVV10 by independent particles, moved to HSE06's gap, without excitons, local fields, phonons or spin–orbit coupling", "program": "dft", "known_error": "In our tests on 54 crystals with direct gaps over 1.2 eV, it missed the refractive index measured below the gap by 3% on average, while Abbe numbers were about a quarter too high, and absorption near the edge was often only half the measured."}, "notes": ["Local fields would lower the index and the absorption most for light polarised perpendicular to its layers. In our tests on four layered semiconductors, that index less the one within the layers was 0.2 to 0.6 too high, so a large birefringence may be half the real one, and a small one many times too small or of the wrong sign.", "The remaining notes are on the crystal's structure and ground state.", "The gap in r²SCAN+rVV10 is typically 20 to 30% too narrow, by our tests."], "caution": "Some of these results are doubtful; see the notes after them.", "values": {"refractive_index_at_long_wavelengths": 1.67, "electronic_permittivity": 2.79, "refractive_index_at_589_nm": 1.71, "refractive_index_at_589_nm_by_polarisation": {"at 6° from c": 1.49, "along b": 1.81, "nearly perpendicular to the bc plane": 1.82}, "birefringence_at_long_wavelengths": 0.288, "birefringence_at_589_nm": 0.328, "abbe_number": 23, "onset_of_direct_absorption_at_1_per_μm_eV": 4.26, "onset_above_band_gap_eV": 0.05, "onset_of_direct_absorption_at_10_per_μm_eV": 4.73, "direct_absorption_at_589_nm_per_μm": 0, "efficiency_of_an_ideal_solar_cell_0.5_μm_thick_by_direct_absorption_percent": 0.0}, "structure": {"cell": {"a": 17.894, "b": 6.761, "c": 7.215, "beta": 91.38}, "sites": [["K", "4e", 0.0675, 0.1152, 0.3581], ["H", "4e", 0.1937, 0.1809, 0.7345], ["H", "4e", 0.3042, 0.105, 0.2372], ["H", "4e", 0.3255, 0.6981, 0.9477], ["H", "4e", 0.4382, 0.5864, 0.4492], ["B", "4e", 0.1019, 0.5943, 0.3718], ["C", "4e", 0.1837, 0.6999, 0.3555], ["C", "4e", 0.2466, 0.1215, 0.7844], ["C", "4e", 0.2516, 0.575, 0.344], ["C", "4e", 0.309, 0.2573, 0.2821], ["C", "4e", 0.3215, 0.6499, 0.4003], ["C", "4e", 0.3772, 0.1656, 0.8432], ["C", "4e", 0.3844, 0.5303, 0.4013], ["O", "4e", 0.1897, 0.6185, 0.8665], ["Cl", "4e", 0.4544, 0.1793, 0.3522], ["F", "4e", 0.045, 0.7343, 0.4037], ["F", "4e", 0.0789, 0.0138, 0.71], ["F", "4e", 0.103, 0.043, 1.02]], "relaxed_in": "r²SCAN+rVV10", "starting_structure": "a measured one from the Crystallography Open Database"}, "ground_state": {"method": "r²SCAN+rVV10", "program": "dft", "energy_above_hull_meV_per_atom": 260, "magnetic_order": "none"}, "notes_on_the_results": {"notes": ["Every transition is moved up by 1.22 eV, which makes the least direct gap 4.21 eV, as in HSE06. That is also its band gap.", "The transition across r²SCAN+rVV10's least direct gap, at Γ, is forbidden or nearly so: its Kane energy 2|p|²/m is under 0.01 eV. The first transition at that point whose mean Kane energy is 1 eV or more lies 0.62 eV higher.", "Some polarisation reaches 1 per μm at 4.24 eV, but from 4.43 to 4.66 eV none does, and only at 4.76 eV do they all. The first polarisation lies at 9° from a and the last nearly perpendicular to the ab plane, 87° apart. In between, the strongest absorption falls back to 0.00 per μm, at 4.56 eV.", "Up to 11 eV, the mean ε₂, smoothed by 0.1 eV, has 6 peaks, of which the lowest in energy and the most prominent are 5.8 at 4.9 eV, 1.9 at 6.2 eV, 2.9 at 6.7 eV and 1.3 at 7.7 eV.", "A weaker band lies below the main absorption, and the onset at 1 per μm may be either's.", "The onsets share the error of HSE06's gap. In our tests on crystals other than halides to which it gave 4 to 6 eV, HSE06 missed 14 measured band gaps by 0.4 eV on average, nearly always too narrow, and 28 edges of absorption by as much, either way."]}, "run_times": {"this_property": ["HSE06 single point with band energies (72 atoms, 12 k-points, bands at 7 k-points): 49 s on 32 vCPUs (AMD EPYC).", "r²SCAN+rVV10 single point with independent-particle optics (72 atoms, 18 k-points, 351 bands, k·p interpolation between the k-points): 59 s on 16 vCPUs (AMD EPYC).", "r²SCAN+rVV10 single point with independent-particle optics (72 atoms, 18 k-points, 1 k-point for the optics, 107 empty bands): 51 s on 16 vCPUs (AMD EPYC).", "Together these used 55 vCPU-minutes."]}}